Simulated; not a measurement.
{"property": "binding of a point defect to a dislocation", "host": "Si", "host_structure": "diamond-cubic", "dislocation": "Frank partial of vacancy type", "burgers_vector": "1/3⟨111⟩, 3.14 Å long", "line": "⟨110⟩", "fault_plane": "{111}", "form": "5/7 ring, with every atom fourfold (rings as seen along the line), which in r²SCAN lies 0.07 eV/Å above the lowest form found", "defect": "interstitial Ta", "series": ["Interstitials at the Frank partial of vacancy type in Si, by defect", "Interstitial Ta at the dislocations of Si, by dislocation", "Interstitial Ta at the Frank partial of vacancy type in diamond-cubic elements, by host"], "definition": "The defect's energy in the perfect crystal less that at its best place found at the core, each over the same cell without it, so that a positive value means attraction. The defect is defined by the atoms added and removed, and may take any shape. The main value has the Fermi level at the middle of each method's own gap, and on each side the charge that HSE06 makes stable there, among those found. The cores' own bands keep their filling.", "cell": "A periodic cell of 616 atoms, 15.4 Å long along the line, has two straight dislocations of opposite sign, joined by a ribbon of intrinsic stacking fault. Each lies 16 Å from the nearest other, and the cell was strained to cancel its mean stress, except along the line. One dislocation takes the defect.", "method": "Plane-wave PAW DFT in our DFT code, at 0 K, with no vibrations or spin–orbit coupling. Every run has a cutoff of 330 eV (the middle of its fade, and below the program's default for many elements) and Gaussian smearing of 0.01 eV. r²SCAN relaxed the structures, at its own lattice. The values in HSE06 and a dielectric-dependent r²SCAN hybrid (8.5% exact exchange, which is 1/ε∞ in r²SCAN) are single points on those. Each supercell's energy follows our DFT code's search for lower electronic states, magnetic ones included. The reference is a perfect supercell of 576 atoms with the same length along the line. Forces are under 0.02 eV/Å, at the k-point (¼, ¼, ¼). Charged cells have Kumagai and Oba's correction, with r²SCAN's static permittivity (a mean of 11.7), and the two cells are aligned by the potential at the atoms farthest from the cores. A charge counts only where our own test finds its carriers bound to the defect, and not spread through the cell or along a core. A carrier that only a hybrid's own relaxation would trap is missed.", "search": "At the core the learned potential PET-MAD made 96 relaxations, from unlike hollows and other places and from random leaps. At each charge of the main search another learned potential relaxed 76 starts. In 152 more in all, the interstitial had changed places with a near atom. DFT relaxed 17 structures: the lowest of those, and at other charges its own lowest. The perfect crystal was searched likewise, with 4 in DFT.", "known_errors": "This kind of calculation missed its small check against measurements. In Si, r²SCAN binds neutral O 44% and neutral B 90% more strongly than measured, and neutral Au 53% more weakly, though measurements average over sites. A weaker check of sites, mostly against images of nitride alloys, passed with 9 of 10: in eight cases in GaN, AlN and diamond (four from one experiment) r²SCAN puts the solute on the observed side of the core, as its size alone would, and in GaN it picks the dislocation that gathers more Al, but not the one that gathers more Mg. Binding energies in other hosts, and the charge levels, are unchecked. In 15 repeats, a cell with 1.8 times the atoms changed r²SCAN's binding by 0.025 eV (3%) on average, and by up to 0.08 eV (20%) for a charged dopant in GaAs. In 5, a longer line changed it by 0.016 eV (1%) on average. In 29 random cases, two searches from different seeds, one twice as wide and neither with exchanges of atoms, gave main values within 0.05 eV in 25. For a vacancy and an interstitial in SiC they differed by 0.6 and 0.7 eV (19 and 66%). In 6 cases the energy at some charge differed by over 0.1 eV, so the other charges and the levels are less sure. On 67 bindings in 14 semiconductors, r²SCAN in VASP differed by 0.024 eV (2%) on average, and at most by 0.18 eV (43%), for Cu in InP. That leaves out five in which VASP ended in another spin state, and those in which it gave no value. In 58 tests of r²SCAN, PBEsol and RPBE on small cells, these settings gave forces within 0.5% of those at 600 eV with the default cores.", "charge": {"at_the_core": 0, "in_the_perfect_crystal": 0}, "binding_energy_eV": {"r²SCAN": 1.63, "HSE06": 1.73, "dielectric-dependent r²SCAN hybrid": 1.68}, "agreement": "All find attraction. They span 0.10 eV, or 6% of their mean size.", "second_code": {"about": "r²SCAN single points on the same structures and k-points, in VASP at 520 eV with its own PAW files and from the same starting moments, with the charge 0 on both sides.", "binding_eV": {"VASP": 1.65, "our DFT code": 1.63}}, "by_charge": {"+3": {"r²SCAN at the core": "leaves holes in a band", "r²SCAN in the perfect crystal": "not calculated"}, "+2": {"r²SCAN at the core": "not calculated", "r²SCAN in the perfect crystal": "10 Si at 2.49–2.79 Å, 3.0 μB"}, "+1": {"r²SCAN at the core": "9 Si at 2.43–2.99 Å, 0.0 μB", "r²SCAN in the perfect crystal": "10 Si at 2.45–2.86 Å, 0.0 μB", "binding_eV": {"r²SCAN": 1.62, "HSE06": 1.7}}, "0": {"r²SCAN at the core": "9 Si at 2.44–2.89 Å, 1.0 μB", "r²SCAN in the perfect crystal": "10 Si at 2.45–2.81 Å, 1.0 μB", "binding_eV": {"r²SCAN": 1.63, "HSE06": 1.73}}, "−1": {"r²SCAN at the core": "7 Si at 2.36–2.88 Å, 0.0 μB", "r²SCAN in the perfect crystal": "10 Si at 2.46–2.77 Å, 0.0 μB", "binding_eV": {"r²SCAN": 1.77, "HSE06": 2.1}}}, "charge_levels": {"about": "Transitions between the charges that count, in eV above the perfect crystal's valence edge, so with no shallow, hydrogen-like ones. HSE06 has only the charges that r²SCAN makes stable in or near its gap, at the core or in the crystal. The core's are given only within the window in which the clean core stays neutral, as judged by the clean array's bands and by opening a bond to trap two carriers.", "r²SCAN": {"crystal's_gap": 0.77, "in_the_perfect_crystal": {"+2/+1": 0.13, "+1/0": 0.27, "0/−1": 0.65}, "window": [0.15, 0.54], "at_the_core": {"+1/0": 0.26, "0/−1": 0.5}, "binding_eV_with_the_Fermi_level_at_the_window's_ends": [1.62, 1.66]}, "HSE06": {"crystal's_gap": 1.15, "in_the_perfect_crystal": {"+2/+1": 0.38, "+1/0": 0.55, "0/−1": 0.98}, "window": [0.17, 0.92], "at_the_core": {"+1/0": 0.52, "0/−1": 0.62}, "binding_eV_with_the_Fermi_level_at_the_window's_ends": [1.49, 2.03]}}, "by_place": {"about": "r²SCAN's binding at each unlike place that it relaxed, with the charge +1 there and in the perfect crystal.", "columns": ["x from the core's middle (Å)", "y", "the clean site's volume (% over the crystal's)", "nearest atoms", "binding (eV)"], "rows": [[1.3, 1.1, 2.8, "9 Si at 2.43–2.99 Å", 1.62], [0.6, -2.6, 3.1, "8 Si at 2.45–3.02 Å", 1.43], [1.3, -0.8, 1.1, "8 Si at 2.49–2.83 Å", 1.41], [0.9, -0.9, 1.1, "7 Si at 2.43–2.93 Å", 1.35], [0.4, 2.2, 0.3, "9 Si at 2.44–2.94 Å", 1.21], [1.4, -1.9, 4.8, "8 Si at 2.37–2.95 Å", 1.17]]}, "structures_in_r²SCAN": {"about": "Of the main states. Atoms are given in Å from the guest, with z along the line, and at the core y normal to {111}. The crystal's nearest neighbours are 2.36 Å apart. An interstitial's clean site is the six nearest atoms of the clean cell. A Löwdin charge depends on its basis, and suits only a comparison of the two places.", "clean_core": {"period_ang": 3.85, "in_7.70_ang_of_line": {"rings_of_3_4_5_or_7_atoms": {"5": 4, "7": 6}, "atoms_without_their_four_usual_neighbours": {}}, "shortest_and_longest_bonds_ang": {"Si–Si": [2.26, 2.56]}, "least_and_greatest_bond_angle_deg": [85, 134]}, "at_the_core": {"ang_from_the_core's_middle": 1.7, "side": "away from the extra half-plane (stretched)", "clean_site's_Voronoi_volume_percent_over_the_crystal's": 2.8, "electron's_potential_energy_at_the_clean_site_over_the_far_atoms'_eV": -0.16, "nearest_atoms": "9 Si at 2.44–2.89 Å", "host_atoms_that_moved_over_0.3_bonds": 0, "Lowdin_charge_e": 0.16, "moment_added_to_the_cell_muB": 1.0, "guest's_Hirshfeld_moment_muB": 0.26, "atoms": ["Ta 0.00 0.00 0.00", "Si -2.43 0.15 -0.03", "Si 0.14 -2.34 -0.74", "Si 1.57 -0.98 1.66", "Si -1.22 -1.15 2.12", "Si -1.64 -1.13 -1.85", "Si 0.41 2.73 -0.06", "Si 1.38 1.63 1.87", "Si 1.35 -1.06 -2.31", "Si 1.33 1.60 -2.01", "Si -1.94 2.41 -0.02", "Si 0.54 -2.10 3.47"]}, "in_the_perfect_crystal": {"nearest_atoms": "10 Si at 2.45–2.81 Å", "host_atoms_that_moved_over_0.3_bonds": 0, "Lowdin_charge_e": 0.03, "moment_added_to_the_cell_muB": 1.0, "guest's_Hirshfeld_moment_muB": 0.33, "relaxation_volume_from_the_cell's_pressure_ang3": 6.5, "atoms": ["Ta 0.00 0.00 0.00", "Si 1.13 -0.79 2.03", "Si -2.32 -0.80 0.05", "Si -0.03 2.46 0.05", "Si 1.19 -0.84 -2.05", "Si 1.13 1.55 -1.95", "Si -1.09 -1.58 -1.95", "Si 2.24 -1.58 -0.03", "Si -2.29 1.62 0.01", "Si -1.15 -1.62 1.99", "Si 1.14 1.62 1.99"]}}, "run_times": ["r²SCAN relaxation of the host alone in the dipole's cell, with a search for lower electronic states, in our DFT code (616 atoms): 462 s on 32 vCPUs (AMD EPYC).", "a search of a defect's sites and shapes, with the learned potential PET-MAD, 2 runs (576 to 616 atoms): 142 to 430 s each on 16 vCPUs (AMD EPYC, Intel Xeon).", "r²SCAN relaxation of the defect in the dipole's cell, with a search for lower electronic states, in our DFT code, 17 runs (617 atoms): 53 to 101 s each on one H100.", "relaxations with a learned potential, and not DFT, 18 runs (577 to 617 atoms): 5 to 15 s each on one shared H100.", "r²SCAN relaxation of the host after the guest has left, in the dipole's cell, with a search for lower electronic states, in our DFT code (616 atoms): 33 s on one H100.", "HSE06 single point of the defect in the dipole's cell, with a search for lower electronic states, in our DFT code, 3 runs (617 atoms): 66 to 72 s each on one H100.", "HSE06 single point of the host alone in the dipole's cell, with a search for lower electronic states, in our DFT code (616 atoms): 51 s on one H200.", "r²SCAN relaxation of carriers that the clean core traps, in the dipole's cell, with a search for lower electronic states, in our DFT code, 2 runs (616 atoms): 401 to 707 s each on 32 vCPUs (AMD EPYC).", "dielectric-dependent r²SCAN hybrid single point of the defect in the dipole's cell, with a search for lower electronic states, in our DFT code (617 atoms): 83 s on one H100.", "dielectric-dependent r²SCAN hybrid single point of the host alone in the dipole's cell, with a search for lower electronic states, in our DFT code (616 atoms): 67 s on one H200.", "r²SCAN relaxation of the host alone in the perfect supercell, with a search for lower electronic states, in our DFT code (576 atoms): 321 s on 32 vCPUs (AMD EPYC).", "r²SCAN relaxation of the defect in the perfect supercell, with a search for lower electronic states, in our DFT code, 4 runs (577 atoms): 45 to 161 s each on one H100.", "HSE06 single point of the defect in the perfect supercell, with a search for lower electronic states, in our DFT code, 4 runs (577 atoms): 57 to 156 s each on one H100.", "HSE06 single point of the host alone in the perfect supercell, with a search for lower electronic states, in our DFT code (576 atoms): 47 s on one H100.", "dielectric-dependent r²SCAN hybrid single point of the defect in the perfect supercell, with a search for lower electronic states, in our DFT code (577 atoms): 93 s on one H100.", "dielectric-dependent r²SCAN hybrid single point of the host alone in the perfect supercell, with a search for lower electronic states, in our DFT code (576 atoms): 56 s on one H200."]}